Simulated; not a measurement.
{"formula": "TbCoSi", "space_group": "Pnma", "property": "altermagnetism and spin splitting", "method": {"name": "r²SCAN", "program": "Our DFT code and BoltzTraP2 26.3.1", "known_error": "Its classing of a given order agreed with a second analysis for all 137 antiferromagnets in our tests, and r²SCAN overstated the largest splitting by 40% in the one metal that we set against photoemission (Yang et al., arXiv:2405.12575)."}, "notes": ["The class leaves out the moments of the 4f electrons that are held in the core, and so holds only while those have no order of their own.", "The remaining notes are on the crystal's structure and ground state.", "A real form can lie above another if it is made at high pressure or temperature. DFT can also misrank two forms, as r²SCAN puts rutile above anatase, and hcp Co above bcc.", "Tb is calculated as trivalent, with its 4f electrons held in the core, so their moment and levels are left out. Its PAW file is pslibrary's, regenerated with an added f projector that was set by agreement with VASP.", "r²SCAN puts the magnetic metals Cr, Fe and Co too low in energy beside many of their compounds, so one that has been made can seem unstable, most of all where that element is among its competing phases.", "r²SCAN can give a metal moments that are too large, or that the real one lacks, and can choose the wrong order."], "caution": "The crystal's structure or ground state is in some doubt; see the notes after the results.", "values": {"is_altermagnet_without_4f_moments": true, "largest_spin_moment_within_a_sphere_without_4f_moments_μB": 1.04, "wave_type": "d", "mean_splitting_in_the_top_1_eV_of_filled_states_eV": 0.047, "mean_splitting_in_the_bottom_1_eV_of_empty_states_eV": 0.081, "largest_splitting_in_those_filled_states_eV": 0.286, "largest_spin_polarisation_of_a_current_percent": 15, "is_clearly_below_other_sorts_of_order": null, "best_other_order_less_best_altermagnet_meV_per_magnetic_atom": 6.8}, "structure": {"cell": {"a": 7, "b": 4.243, "c": 6.739}, "sites": [["Tb", "4c", 0.0252, 0.25, 0.1864], ["Co", "4c", 0.3537, 0.25, 0.9304], ["Si", "4c", 0.1911, 0.25, 0.6087]], "relaxed_in": "r²SCAN", "starting_structure": "a calculated one from the Materials Project"}, "ground_state": {"method": "r²SCAN", "program": "our DFT code", "energy_above_hull_meV_per_atom": 50, "magnetic_order_without_4f_moments": "antiferromagnetic"}, "notes_on_the_results": {"notes": ["In the calculated order, spins are parallel out to 3.09 Å, and opposed in 2/3 of the Co–Co pairs at 4.24 Å and in all at 4.26 Å. The real crystal's pattern can be another.", "It is an altermagnet, of d-wave type. No translation or inversion takes one spin's atoms to the other's, but a twofold screw rotation does. So the two spins' bands are split, with a sign that changes across two surfaces through Γ. Of the orders that were searched, the best that isn't an altermagnet lies 6.8 meV per Co higher. That compares the best order of each sort on the structure and k-points of the search's rougher runs, and so leaves out what each gains by relaxing. An order that alternates from cell to cell is no altermagnet. For each of the 7 distinct ways to double the cell, the one that is most like this order was also run, with no atom moved from this order's own relaxed structure. The lowest of those, which alternates across the (110) planes, lies 26 meV per Co higher. The energy that is given for the best other order counts the lowest of the doubled cells too.", "The splittings leave out spin–orbit coupling, and are between each band and the same band of the other spin at its k-point. A mean splitting is over a mesh of 1,009 k-points that is skewed to keep off the planes where symmetry allows no splitting. The largest splitting found in the top 1 eV of the filled states is 0.29 eV, between −0.06 and +0.23 eV from the Fermi level, at a point near k = (0.28, 0.46, 0.25). Bands are paired in order of energy, which understates a splitting where they cross. By BoltzTraP2, at 300 K and with one relaxation time for both spins, a current is polarised by up to 15%, one way along [1 0 1] and the other way along [1 0 −1]. Here k is in the reciprocal axes of the conventional cell.", "The remaining notes are on the crystal's structure and ground state.", "The crystal lies 50 meV per atom above another structure of this formula, one from the Materials Project in space group P4/nmm."]}, "run_times": {"this_property": ["Our DFT code, r²SCAN single point with band energies (12 atoms, 450 k-points, bands at 504 k-points, spin-polarised): 60 s on 16 vCPUs (AMD EPYC).", "BoltzTraP2, band interpolation and Boltzmann transport for one spin (12 atoms, 6 bands, 287 irreducible k-points): 2 s on 16 vCPUs (AMD EPYC).", "Our DFT code, r²SCAN single point, 8 runs (spin-polarised): from 18 s (12 atoms, 192 k-points) to 49 s (24 atoms, 96 k-points) on 16 vCPUs (AMD EPYC), summing to 4.0 min.", "Together these used 81 vCPU-minutes."]}}